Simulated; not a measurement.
{"formula": "Cu2MgSiTe3S", "space_group": "Cm", "property": "point defect", "of": {"defect": "interstitial H"}, "method": {"name": "HSE06 supercell at one k-point, with the atoms held where r²SCAN+rVV10 left them after a search in PBEsol, and corrected for its size", "program": "VASP 6.6.1, with our DFT code for the band gap and the permittivities, and pydefect 0.10.1 for the correction", "known_error": "Hydrogen's levels were 0.09 eV from measured ones on average in eight semiconductors."}, "notes": ["Charges from +1 to −1 were calculated, in a supercell of 48 atoms whose images lie 10.9 Å apart. There, at one mean-value k-point, away from Γ, VASP relaxed twelve defect structures with PBEsol, and then, with r²SCAN+rVV10, the best at each charge that the defect held. A relaxation stops, often at its first step in the second functional, once it is predicted to gain under 4 meV more in the first or 8 meV in the second, and that gain is counted. One that runs out of steps may have up to 50 meV left. The size correction (after Kumagai and Oba) uses a static permittivity of 9.8 to 10.7 by axis.", "Only its likeliest places were calculated, so a lower one may have been missed. Only the nearest neighbours are listed, so longer bonds may be left out.", "The remaining notes are on the crystal's structure and ground state.", "r²SCAN+rVV10 puts Cu's and Ag's filled d levels too high, so such a compound's gap is typically 0.6 to 1.1 eV too narrow, and can close."], "caution": "Some of these results are doubtful; see the notes after them.", "structure": {"cell": {"a": 8.384, "b": 8.391, "c": 6.968, "beta": 125.8}, "sites": [["Cu", "4b", 0, 0.225, 0], ["Mg", "2a", 0.4545, 0, 0.4455], ["Si", "2a", 0.0048, 0, 0.4664], ["Te", "2a", 0.6314, 0, 0.2041], ["Te", "4b", 0.1253, 0.2365, 0.7413], ["S", "2a", 0.0916, 0, 0.2256]], "relaxed_in": "r²SCAN+rVV10", "starting_structure": "a calculated one from the Open Quantum Materials Database"}, "values": {"host_band_gap_eV": 1.72, "stable_charges": [1, -1], "transition_levels": [{"charges": "+1/-1", "above_valence_band_eV": 0.49, "below_conduction_band_eV": 1.23}]}, "ground_state": {"method": "r²SCAN+rVV10", "program": "our DFT code", "energy_above_hull_meV_per_atom": 87, "magnetic_order": "none"}, "notes_on_the_results": {"notes": ["VASP then ran HSE06 on three of the defect's structures and on the perfect cell, with the atoms held. Those are the states that were stable in r²SCAN or might become so, and the hybrid hasn't tested any other charge. The valence-band top is the perfect cell's highest level, moved by r²SCAN's step from its k-point to the true top, and the gap of 1.7 eV is HSE06's by our DFT code. These values leave out spin–orbit coupling, which narrows the ground state's gap by 0.08 eV.", "As the Fermi level rises through the gap, the defect's charge goes from +1 to −1. (+1/−1) lies 0.49 eV above the valence-band top and 1.23 eV below the conduction-band bottom. It takes more than one electron at once (negative U), and there the charge 0 lies 0.43 eV higher by a hydrogen-like estimate.", "Counting from the valence-band top, the study from r²SCAN+rVV10's energies, in the same gap, has (+1/−1) at 0.46 eV.", "At a charge of +1, it has 1 Cu at 1.72 Å and 1 Te at 1.79 Å. At a charge of −1, it has 1 Si at 1.50 Å and 1 Mg at 2.08 Å, and one Si atom has moved 0.7 Å towards it.", "At a charge of +1, HSE06 leaves a force of 0.7 eV/Å, net of any in the perfect cell, on an atom, so that state might gain up to some tenths of an eV by relaxing."]}, "run_times": {"this_property": ["Our DFT code, r²SCAN single point, 2 runs (8 atoms): 10 s (60 k-points) and 24 s (200 k-points) on 4 vCPUs (AMD EPYC).", "Our DFT code, r²SCAN single point with band energies, 2 runs (8 atoms, 60 k-points): 10 s (bands at 21 k-points) and 30 s (bands at 106 k-points) on 4 vCPUs (AMD EPYC).", "Our DFT code, HSE06 single point with band energies (8 atoms, 75 k-points, bands at 5 k-points): 2.0 min on 16 vCPUs (AMD EPYC).", "Our DFT code, r²SCAN single point with band energies (8 atoms, 100 k-points, bands at 4 k-points): 13 s on 4 vCPUs (AMD EPYC).", "Our DFT code, r²SCAN DFPT Γ-point phonons, permittivity and Born charges with their ground state (8 atoms, 120 k-points, further k-points of its own for the field's response): 71 s on 16 vCPUs (AMD EPYC).", "pydefect, finite-size charge corrections, 15 runs: 1 to 3 s each on 4 vCPUs (AMD EPYC), summing to 31 s.", "Its runs, timed or not, include those on the perfect crystal, and the semilocal search for the defect's structures."]}}